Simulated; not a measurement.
{"formula": "SrCd(OH)2Cl2", "space_group": "P3m1", "property": "effective masses", "method": {"name": "r²SCAN+rVV10 without spin–orbit coupling or phonons, as the bare bands' conductivity masses, averaged over each edge's carriers at 300 K", "program": "The DFT code and BoltzTraP2 26.3.1", "known_error": "We have no test on bands as narrow as its holes', whose masses depend strongly on the functional, and whose real carriers often hop as small polarons, while in our tests the electrons' masses of 12 semiconductors were 8% off HSE06's."}, "notes": ["A carrier's mass is the harmonic mean over directions.", "The distance to the next band is the least at one k-point, among the states within 0.1 eV of the edge.", "The remaining notes are on the crystal's structure and ground state.", "The gap in r²SCAN+rVV10 is typically 20 to 30% too narrow, by our tests."], "structure": {"cell": {"a": 3.91, "c": 9.817}, "sites": [["Sr", "1a", 0, 0, 0], ["Cd", "1b", "1/3", "2/3", 0.4963], ["O", "1c", "2/3", "1/3", 0.0818], ["O", "1c", "2/3", "1/3", 0.5569], ["H", "1c", "2/3", "1/3", 0.1803], ["H", "1c", "2/3", "1/3", 0.6556], ["Cl", "1a", 0, 0, 0.3276], ["Cl", "1b", "1/3", "2/3", 0.8037]], "relaxed_in": "r²SCAN+rVV10", "starting_structure": "a calculated one from the Open Quantum Materials Database"}, "values": {"electron_mass_mₑ": 0.47, "electron_masses_by_direction_mₑ": {"in the ab plane": 0.41, "along c": 0.67}, "electron_density_of_states_mass_mₑ": 0.47, "effective_density_of_conduction_states_at_300_K_per_cm3": 8e+18, "conduction_bottom_at": "Γ", "distance_to_the_next_conduction_band_eV": 2.59, "hole_mass_mₑ": 4.1, "hole_masses_by_direction_mₑ": {"in the ab plane": 3.0, "along c": 15}, "hole_density_of_states_mass_mₑ": 13, "effective_density_of_valence_states_at_300_K_per_cm3": 1.2e+21, "valence_top_at": "L", "distance_to_the_next_valence_band_eV": 0.08}, "ground_state": {"method": "r²SCAN+rVV10", "program": "dft", "energy_above_hull_meV_per_atom": 34, "magnetic_order": "none"}, "run_times": {"this_property": ["r²SCAN+rVV10 single point with band energies, 2 runs (8 atoms, 72 k-points): 13 s (bands at 29 k-points) and 17 s (bands at 60 k-points) on 4 vCPUs (Intel Xeon).", "r²SCAN+rVV10 single point with band energies, 3 runs (8 atoms, 72 k-points): from 8 s (bands at 290 k-points) to 9 s (bands at 320 k-points) on 16 vCPUs (Intel Xeon), summing to 25 s.", "BoltzTraP2, band interpolation and Boltzmann transport (8 atoms, 5 bands, 339 irreducible k-points): 7 s on 4 vCPUs (Intel Xeon).", "Together these used 9.1 vCPU-minutes."]}}